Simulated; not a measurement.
{"formula": "Al5O3N3", "space_group": "Pmm2", "property": "Raman spectrum", "method": {"name": "harmonic modes at Γ, from force constants, Born charges and Raman tensors by perturbation theory in r²SCAN, with Placzek's formula for a powder's areas at 532 nm and 300 K, off resonance", "program": "The DFT code, with our own scripts for the modes, their symmetries and their areas", "known_error": "In our tests on 40 insulators, half of 110 measured Raman lines were met within 1.4%, and nine in ten within 7%; the line of largest area was the one that is measured strongest in 8 of 10 crystals (whose spectra we took from memory), and no efficiency was set against a measured one."}, "notes": ["Strongest means of largest area. Widths aren't calculated, and a narrow line may stand taller.", "Only a few kinds of bond are examined in naming a mode's motion, so it may also stretch others.", "Stability away from Γ wasn't calculated.", "The remaining notes are on the crystal's structure and ground state.", "The gap in r²SCAN is typically 20 to 30% too narrow, by our tests."], "structure": {"cell": {"a": 3.059, "b": 9.286, "c": 4.369}, "sites": [["Al", "1a", 0, 0, 0], ["Al", "2g", 0, 0.3354, 0.0098], ["Al", "2h", 0.5, 0.1653, 0.5042], ["O", "1b", 0, 0.5, 0.8452], ["O", "2h", 0.5, 0.3075, 0.2291], ["N", "1c", 0.5, 0, 0.2529], ["N", "2g", 0, 0.1696, 0.7497]], "relaxed_in": "r²SCAN", "starting_structure": "a calculated one from the Alexandria database"}, "values": {"lines_allowed_by_symmetry": 30, "strongest_line_cm-1": 245, "strongest_line_percent_of_area": 46, "strongest_line_efficiency_1e-9_per_cm_per_sr": 49, "total_efficiency_1e-9_per_cm_per_sr": 110, "lines": [{"frequency_cm-1": 118, "symmetry": "A2", "area_percent_of_strongest": "<1", "kinetic_energy_and_motion": "Al 65%, O 24%"}, {"frequency_cm-1": 165, "symmetry": "B1", "area_percent_of_strongest": 1, "kinetic_energy_and_motion": "O 64%, Al 26%"}, {"frequency_cm-1": 181, "symmetry": "B2", "area_percent_of_strongest": 4, "kinetic_energy_and_motion": "Al 62%, O 28%"}, {"frequency_cm-1": 234, "symmetry": "B1", "area_percent_of_strongest": 8, "kinetic_energy_and_motion": "Al 49%, O 43%"}, {"frequency_cm-1": 245, "symmetry": "A1", "area_percent_of_strongest": 100, "kinetic_energy_and_motion": "O 58%, Al 35%"}, {"frequency_cm-1": 298, "symmetry": "A2", "area_percent_of_strongest": "<1", "kinetic_energy_and_motion": "Al 75%, N 17%"}, {"frequency_cm-1": 308, "symmetry": "A1", "area_percent_of_strongest": 26, "kinetic_energy_and_motion": "Al 58%, O 32%"}, {"frequency_cm-1": 335, "symmetry": "B2", "area_percent_of_strongest": "<1", "kinetic_energy_and_motion": "Al 74%, O 17%"}, {"frequency_cm-1": 341, "symmetry": "B1", "area_percent_of_strongest": "<1", "kinetic_energy_and_motion": "Al 79%, N 19%"}, {"frequency_cm-1": 373, "symmetry": "B2", "area_percent_of_strongest": "<1", "kinetic_energy_and_motion": "Al 49%, O 41%"}, {"frequency_cm-1": 409, "symmetry": "A1", "area_percent_of_strongest": 3, "kinetic_energy_and_motion": "Al 63%, O 33%"}, {"frequency_cm-1": 424, "symmetry": "B2", "area_percent_of_strongest": "<1", "kinetic_energy_and_motion": "Al 69%, O 25%"}, {"frequency_cm-1": 470, "symmetry": "A1", "area_percent_of_strongest": 3, "kinetic_energy_and_motion": "O 45%, Al 36%, N 18%"}, {"frequency_cm-1": 519, "symmetry": "B2", "area_percent_of_strongest": "<1", "kinetic_energy_and_motion": "Al 80%, O 16%"}, {"frequency_cm-1": 571, "symmetry": "A1", "area_percent_of_strongest": 5, "kinetic_energy_and_motion": "Al 90%"}, {"frequency_cm-1": 620, "symmetry": "B1", "area_percent_of_strongest": 2, "kinetic_energy_and_motion": "O 66%, Al 32%; stretches Al–O"}, {"frequency_cm-1": 621, "symmetry": "A2", "area_percent_of_strongest": 2, "kinetic_energy_and_motion": "O 68%, Al 32%; stretches Al–O"}, {"frequency_cm-1": 656, "symmetry": "B2", "area_percent_of_strongest": 4, "kinetic_energy_and_motion": "N 83%"}, {"frequency_cm-1": 662, "symmetry": "B1", "area_percent_of_strongest": 8, "kinetic_energy_and_motion": "N 70%, Al 28%"}, {"frequency_cm-1": 676, "symmetry": "A1", "area_percent_of_strongest": 6, "kinetic_energy_and_motion": "N 62%, Al 32%"}, {"frequency_cm-1": 693, "symmetry": "A1", "area_percent_of_strongest": 6, "kinetic_energy_and_motion": "N 57%, O 23%, Al 21%"}, {"frequency_cm-1": 698, "symmetry": "A1", "area_percent_of_strongest": 8, "kinetic_energy_and_motion": "Al 47%, O 37%, N 17%; stretches Al–O"}, {"frequency_cm-1": 699, "symmetry": "B2", "area_percent_of_strongest": 3, "kinetic_energy_and_motion": "N 72%, Al 25%"}, {"frequency_cm-1": 709, "symmetry": "A2", "area_percent_of_strongest": "<1", "kinetic_energy_and_motion": "N 72%, Al 28%"}, {"frequency_cm-1": 714, "symmetry": "B1", "area_percent_of_strongest": 7, "kinetic_energy_and_motion": "N 72%, Al 27%"}, {"frequency_cm-1": 719, "symmetry": "B2", "area_percent_of_strongest": 5, "kinetic_energy_and_motion": "O 60%, N 20%, Al 20%; stretches Al–O"}, {"frequency_cm-1": 731, "symmetry": "A1", "area_percent_of_strongest": 2, "kinetic_energy_and_motion": "N 80%"}, {"frequency_cm-1": 783, "symmetry": "B2", "area_percent_of_strongest": 2, "kinetic_energy_and_motion": "N 63%, Al 20%, O 17%"}, {"frequency_cm-1": 851, "symmetry": "A1", "area_percent_of_strongest": 11, "kinetic_energy_and_motion": "Al 45%, O 31%, N 24%; stretches Al–O"}, {"frequency_cm-1": 1026, "symmetry": "B2", "area_percent_of_strongest": "<1", "kinetic_energy_and_motion": "O 68%, Al 28%; stretches Al–O"}], "optical_modes_by_where_symmetry_allows_them": {"Raman": "4A2", "Raman and infrared": "10A1 + 6B1 + 10B2"}, "mean_electronic_permittivity": 3.36}, "ground_state": {"method": "r²SCAN", "program": "dft", "energy_above_hull_meV_per_atom": 117, "magnetic_order": "none"}, "notes_on_the_results": {"notes": ["In the vibration at 245 cm⁻¹, with the largest move of an atom taken as 0.1 Å, the first-order changes of length include +0.01 to +0.02 Å for Al–O (1.69 to 1.82 Å long) and 0.00 to +0.02 Å for Al–N (1.87 to 1.92 Å long, and changing most at 1.89).", "For the three strongest lines, the sites with at least 15% of the kinetic energy are: O1 (38%), O2 (20%) and Al2 (17%) in the A1 line at 245 cm⁻¹; O2 (30%), Al1 (28%) and Al2 (24%) in the A1 line at 308 cm⁻¹; Al2 (33%), O2 (28%) and N2 (24%) in the A1 line at 851 cm⁻¹. An element's sites are numbered in the structure's order.", "Polar modes are given at their transverse frequencies, with only the Raman area that is scattered within about 15 cm⁻¹ of those. Their longitudinal and oblique waves scatter at other frequencies, up to 1083 cm⁻¹, and are left out of the lines, the total and the shares."]}, "run_times": {"this_property": ["r²SCAN DFPT Γ-point phonons, permittivity and Born charges with their ground state (11 atoms, 72 k-points, further k-points of its own for the field's response): 29 s on 16 vCPUs (AMD EPYC).", "r²SCAN DFPT Raman tensors and χ⁽²⁾ with their ground state (11 atoms, 40 k-points, 280-point k-mesh for the density and further k-points of its own for the field's response): 35 s on 16 vCPUs (AMD EPYC).", "Together these used 17 vCPU-minutes."]}}